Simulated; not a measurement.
{"formula": "Li2HfF6", "space_group": "P-31m", "property": "point defect", "of": {"defect": "F vacancy"}, "method": {"name": "HSE06 supercell at one k-point, with the atoms held where r²SCAN left them after a search in PBEsol, and corrected for its size", "program": "VASP 6.6.1, with our DFT code for the band gap and the permittivities, and pydefect 0.10.1 for the correction", "known_error": "Seven anion vacancies' levels were 0.5 eV from measured ones on average."}, "notes": ["Charges from +1 to −3 were calculated, in a supercell of 72 atoms whose images lie 9.9 Å apart. There, at one mean-value k-point, away from Γ, VASP relaxed eleven defect structures with PBEsol, and then, with r²SCAN, the best at each charge that the defect held. A relaxation stops, often at its first step in the second functional, once it is predicted to gain under 4 meV more in the first or 8 meV in the second, and that gain is counted. One that runs out of steps may have up to 50 meV left. The size correction (after Kumagai and Oba) uses a static permittivity of 7.9 to 9.8 by axis.", "The study in r²SCAN has these doubts. A charge more negative than −1 would be unusual for this defect, and isn't counted. Its last electrons may be trapped on the host's atoms beside it. Whether a charge more negative than −1 is stable isn't known, since that turns on an energy that this method can't give. The hybrid ran only on its structures, so a level beside a charge of −2 isn't settled here either.", "The remaining notes are on the crystal's structure and ground state.", "The gap of a halide in r²SCAN is typically 25 to 35% too narrow, by our tests."], "caution": "Some of these results are doubtful; see the notes after them.", "structure": {"cell": {"a": 4.942, "c": 4.62}, "sites": [["Li", "2c", "1/3", "2/3", 0], ["Hf", "1b", 0, 0, 0.5], ["F", "6k", 0.3293, 0, 0.2442]], "relaxed_in": "r²SCAN", "starting_structure": "a measured one from the Crystallography Open Database"}, "values": {"host_band_gap_eV": 9.9, "stable_charges": [1, 0, -1], "further_charges_may_be_stable": true, "transition_levels": [{"charges": "+1/0", "above_valence_band_eV": 7.73, "below_conduction_band_eV": 2.17}, {"charges": "0/-1", "above_valence_band_eV": 8.86, "below_conduction_band_eV": 1.05}]}, "ground_state": {"method": "r²SCAN", "program": "our DFT code", "energy_above_hull_meV_per_atom": 0, "magnetic_order": "none"}, "notes_on_the_results": {"notes": ["VASP then ran HSE06 on five of the defect's structures and on the perfect cell, with the atoms held. Those are the states that were stable in r²SCAN or might become so, and the hybrid hasn't tested any other charge. The valence-band top is the perfect cell's highest level, moved by r²SCAN's step from its k-point to the true top, and the gap of 9.9 eV is HSE06's by our DFT code. These values leave out spin–orbit coupling, which narrows the ground state's gap by 0.08 eV.", "As the Fermi level rises through the gap, the defect's charge goes from +1 to 0, then −1. (+1/0) lies 7.73 eV above the valence-band top and 2.17 eV below the conduction-band bottom. (0/−1) lies 8.86 eV above the valence-band top and 1.05 eV below the conduction-band bottom.", "Counting from the valence-band top, the study from r²SCAN's energies, in the same gap, has (+1/0) at 7.58 eV; (0/−1) at 8.84 eV; (−1/−2) at 9.76 eV. Not all of that study's levels are settled.", "At a charge of +1, its 2 nearest Li (at first 2.00 Å away) move about 0.25 Å outwards, and its nearest Hf (at first 2.01 Å away) moves about 0.45 Å outwards. At a charge of 0, with one unpaired electron and 75% of the atoms' spin on one Hf, its 2 nearest Li (at first 2.00 Å away) move about 0.05 Å outwards, and its nearest Hf (at first 2.01 Å away) moves by under 0.05 Å on average. At a charge of −1, its 2 nearest Li (at first 2.00 Å away) move about 0.1 Å inwards, and its nearest Hf (at first 2.01 Å away) moves about 0.25 Å inwards.", "In the study in r²SCAN, the last electron at a charge of −1 is bound hardly more deeply, if at all, than one that traps itself in the perfect crystal, which gains 1.51 eV with its self-interaction avoided. So it may belong or pass to the host, and that charge may not be stable. HSE06 often makes so wide a gap too narrow, by a few tenths of an eV or, in the widest, by over 2 eV, so levels may lie further from one edge or both than is given, and one just inside the true gap may be missed.", "The remaining notes are on the crystal's structure and ground state.", "Learned potentials relaxed some other structures of this formula and put them higher, and DFT didn't calculate them, so one may still be lower."]}, "run_times": {"this_property": ["Our DFT code, r²SCAN single point (9 atoms, 5×5×5 k-mesh): 7 s on 4 vCPUs (Intel Xeon).", "Our DFT code, HSE06 single point with band energies (9 atoms, 4×4×4 k-mesh, bands at 2 k-points): 8 s on 16 vCPUs (AMD EPYC).", "Our DFT code, r²SCAN single point with band energies (9 atoms, 252 k-points, bands at 4 k-points): 10 s on 4 vCPUs (Intel Xeon).", "Our DFT code, r²SCAN DFPT Γ-point phonons, permittivity and Born charges with their ground state (9 atoms, 5×5×5 k-mesh, further k-points of its own for the field's response): 13 s on 16 vCPUs (Intel Xeon).", "pydefect, finite-size charge corrections, 16 runs: 2 to 3 s each on 4 vCPUs, summing to 36 s.", "Its runs, timed or not, include those on the perfect crystal, and the semilocal search for the defect's structures."]}}